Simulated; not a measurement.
{"formula": "HgCr2Se4", "space_group": "Fd-3m", "property": "sound speeds, the Debye temperature, and rough estimates of the thermal conductivity", "method": {"name": "Christoffel's equation for sound, starting from the crystal as relaxed in r²SCAN+D4", "program": "dft", "run_in": "r²SCAN+D4", "by_quantity": ["Debye temperature, longitudinal speed of sound, transverse speed of sound: r²SCAN+D4, from the elastic constants"], "in_general": "The elastic constants, from strained cells in the ground state's own method, give the speeds and the Debye temperature. Cahill's model gives the conductivity of a glass, and Slack's formula a rough one for the crystal, with no scattering calculated and the anharmonicity guessed from Poisson's ratio. In our test on 51 measured crystals, with r²SCAN's elastic constants, Slack's was typically off by a factor of 2.6, either way. The ground state's own program gives the stresses. Our own scripts fit the elastic constants to them, and apply the published formulas.", "caveats": ["The ground state's runs didn't search the filling of the open d or f shell, so a state of lower energy, perhaps with a gap, may have been missed."]}, "structure": {"origin_choice": 2, "cell": {"a": 10.782}, "sites": [["Hg", "8a", 0.125, 0.125, 0.125], ["Cr", "16d", 0.5, 0.5, 0.5], ["Se", "32e", 0.2652, 0.2652, 0.2652]], "relaxed_in": "r²SCAN+D4", "starting_structure": "a calculated one from the Materials Project"}, "values": {"longitudinal_sound_speed_of_a_polycrystal_in_km/s": 4.11, "shear_sound_speed_of_a_polycrystal_in_km/s": 2.02, "Debye_mean_of_the_sound_speeds_in_km/s": 2.25, "highest_sound_speed_in_any_direction_in_km/s": 4.34, "lowest_sound_speed_in_any_direction_in_km/s": 1.6, "acoustic_impedance_of_a_polycrystal_in_MRayl": 27.0, "Debye_temperature_from_the_elastic_constants_in_K": 238, "least_lattice_thermal_conductivity_at_300_K_by_Cahill's_model_in_W/(m_K)": 0.54, "lattice_thermal_conductivity_at_300_K_by_Slack's_formula_in_W/(m_K)": null}, "notes_on_the_results": {"notes": ["Sound, from the elastic constants by the DFT code's r²SCAN+D4: in a polycrystal 4.11 km/s lengthwise and 2.02 in shear, from a bulk modulus of 75.0 GPa, a shear modulus of 26.9 GPa and a density of 6.58 g/cm³. Its acoustic impedance is 27.0 MRayl.", "The three waves' speeds in km/s are 3.85, 2.36 and 2.36 along a. Over all directions they range from 1.60 to 4.34.", "Debye temperature: 238 K, from a mean speed of 2.25 km/s, which is over the single crystal's directions and weights the slowest waves most.", "Cahill's model gives 0.54 W/(m K) at 300 K for the conductivity that its lattice would have as a glass, which is roughly the least that it could have.", "In r²SCAN+D4 it is a metal, whose electrons carry and scatter heat, so Slack's estimate is left out.", "A scan of these strained cells with the program dftd4 found no sharp step in D4."]}, "run_times": {"this_calculation": ["r²SCAN+D4 relaxation in a fixed cell for the elastic constants, 3 runs (14 atoms, 9×9×9 k-mesh, spin-polarised): from 24 s (1 step) to 8.2 min (4 steps) on 16 vCPUs, summing to 13 min.", "dftd4, D4 dispersion coefficients under strain (14 atoms): 2 s on 4 vCPUs (AMD EPYC).", "Together these used 3.4 vCPU-hours."]}}